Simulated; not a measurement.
{"formula": "RbMgVI6", "space_group": "C2", "property": "magnetic ground state among collinear orders", "method": {"name": "r²SCAN+U+rVV10 (U = 1 eV on V)", "program": "dft", "known_error": "On oxides and halides with a U in our tests, it told rightly whether a magnet has a net moment or is an antiferromagnet in 158 of 184, missed measured ordered moments by 0.3 μB on average, and gave an order to 10 of 11 that really have none. Its competing phases and elements may have used any of our builds. Put on one zero, their energies agreed within 0.13 meV per atom in nine of ten, but about one magnetic run in fifty ended in another state."}, "notes": ["The moments are spins alone, and a site's is that within a sphere whose radius is about 0.4 of its atom's shortest bond.", "A label such as I2 counts that element's sites, in the structure's order.", "The values with spin–orbit coupling rest on a further run, with no atom moved and the spins started along c. All the others leave it out.", "In our tests on five chlorides and bromides, the gap in r²SCAN with a U was up to 1.5 eV too narrow.", "With spin–orbit coupling a gap in r²SCAN+U+rVV10 is usually too narrow, so it needn't be nearer the real one than the gap without.", "With a U, an order of the d orbitals can distort a crystal far more than it really does."], "caution": "Some of these results are doubtful; see the notes after them.", "values": {"magnetic_order": "ferromagnetic", "kind_of_order_is_decided_in_this_method": false, "net_moment_μB_per_formula_unit": 2.0, "magnetisation_T": 0.063, "site_moments_μB": {"V": 2.01, "I2": -0.04}, "with_spin_orbit": {"sizes_of_spin_moments_μB": {"V": 2.02}, "net_spin_moment_μB_per_formula_unit": 2.01}, "without_it_on_the_same_k_points": {"sizes_of_spin_moments_μB": {"V": 2.01}, "net_spin_moment_μB_per_formula_unit": 2.0}, "list_of_orders": [{"order": "spins opposed in none of the V–V pairs at 7.35 Å and all at 7.93 Å", "energy_meV_per_magnetic_atom": -0.1}, {"order": "spins opposed in none of the V–V pairs at 7.35 Å and half at 7.93 Å", "energy_meV_per_magnetic_atom": -0.1}, {"order": "parallel spins", "energy_meV_per_magnetic_atom": 0}, {"order": "spins opposed in 2/3 of the V–V pairs at 7.35 Å and all at 7.93 Å", "energy_meV_per_magnetic_atom": 0.1}]}, "structure": {"cell": {"a": 7.356, "b": 12.712, "c": 7.927, "beta": 90.54}, "sites": [["Rb", "2a", 0, 0, 0], ["Mg", "2b", 0, 0.3322, 0.5], ["V", "2b", 0, 0.6685, 0.5], ["I", "4c", 0.1278, 0.5051, 0.7069], ["I", "4c", 0.1759, 0.8118, 0.7059], ["I", "4c", 0.1924, 0.1803, 0.7055]], "relaxed_in": "r²SCAN+U+rVV10 (U = 1 eV on V)", "starting_structure": "a calculated one from the Alexandria database"}, "ground_state": {"method": "r²SCAN+U+rVV10", "program": "dft", "energy_above_hull_meV_per_atom": 56}, "notes_on_the_results": {"notes": ["By their coarse meshes of k-points, the list's energies can be several meV off.", "The crystal's relaxation began in space group P312 with 9 atoms in the primitive cell, and didn't keep that symmetry.", "The magnetic order is undecided, since the lowest states are too close to rank with confidence. One of them has opposed spins and no net moment, and the values are for another. The spins lie 7.3 Å or more apart and hardly couple, so they would be paramagnetic at all but the lowest temperatures.", "No state is clearly lower than this one, of those found from nine collinear starts. The list's distances and energies, per V, are from rougher runs with fewer k-points, on the structure relaxed from parallel spins. With the full k-points, and relaxed only where that promised a gain, the best other state lies 0.1 meV per V lower. That is so slight that parallel spins are shown by convention. In the rougher runs, an opposed order at +0.2 meV per V has a gap in r²SCAN+U+rVV10 that is 0.11 eV wider than parallel spins'. The list leaves out further states, from +0.2 up.", "The electrons with a U may settle in several states, and this is the lowest that a search found in this cell. The orbitals with a U have less symmetry than the starting structure, and the atoms were free to follow. A run that starts from free atoms' orbitals, with high parallel spins, ends instead in a metal. That lies 30 meV per atom above the lowest state that a search of the orbitals finds, with both on a starting guess that a learned potential had relaxed and DFT hadn't."]}}